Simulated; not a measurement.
{"formula": "Zr2Te3", "space_group": "P2_1/m", "property": "Bader charges", "method": {"name": "r²SCAN+rVV10, with Bader's analysis of the density", "program": "our DFT code", "known_error": "In our tests on over 100 crystals, our DFT code's and VASP's mean charges of an element differed by 0.01 e in the median, and by about 0.3 e at most, in perchlorates, where our DFT code's match a calculation with all the electrons."}, "notes": ["Sites are numbered by element in the order of the structure's list, and are given only where an element's atoms differ by 0.05 e or more.", "A Bader charge is not an oxidation state: in a salt it's usually smaller, and in an alloy it also counts how the atoms share the space.", "Our own script averages the atoms' charges, and gives any maximum of the density on a bond between two like atoms of a non-metal or metalloid to those atoms.", "Electrons between the atoms, as in an electride, count as an atom's unless the density has a maximum there.", "The values leave out spin–orbit coupling."], "structure": {"cell": {"a": 7.273, "b": 4.012, "c": 10.116, "beta": 104.3}, "sites": [["Zr", "2e", 0.1332, 0.25, 0.1555], ["Zr", "2e", 0.2843, 0.25, 0.4944], ["Te", "2e", 0.5282, 0.25, 0.3117], ["Te", "2e", 0.7413, 0.25, 0.0074], ["Te", "2e", 0.9814, 0.25, 0.6622]], "relaxed_in": "r²SCAN+rVV10", "starting_structure": "a calculated one from the Alexandria database"}, "values": {"mean_charges_e": {"Zr": 1.55, "Te": -1.03}, "charges_of_unlike_sites_e": {"Zr1": 1.59, "Zr2": 1.5, "Te1": -1.06, "Te2": -0.93, "Te3": -1.11}, "mean_basin_volumes_Å3": {"Zr": 15.9, "Te": 37.1}}, "ground_state": {"method": "r²SCAN+rVV10", "program": "our DFT code", "energy_above_hull_meV_per_atom": 4, "magnetic_order": "none"}, "run_times": {"this_property": ["Our DFT code, r²SCAN+rVV10 single point with Bader charges (10 atoms, 320 k-points): 17 s on 16 vCPUs (AMD EPYC)."]}}